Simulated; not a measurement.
{"material": "amorphous SiO₂/largely crystalline HfO₂ with an oxide layer of 50% Li and 50% Ta", "family": "dipole layers between amorphous silica and largely crystalline hafnia", "design": {"dopant": "Li", "codopant": "Ta", "share": 50}, "added_cations_1e14_per_cm2": {"Li": 3.63, "Ta": 3.63}, "method": "Learned potentials made this structure. NEP89 quenched the two films, and PET-MAD relaxed them, and then, with every mass set to 25 u, melted the middle of the stack at 5000 K, held it at 3200 K for 4.5 ps, cooled it to 1400 K in 9 ps and then to 100 K, and relaxed it. r²SCAN at 500 eV (PAW, Γ point, dipole correction) then relaxed it for up to 12 steps, towards 0.12 eV/Å. Atoms tagged 0 stayed where the potentials put them, and those tagged 2 moved as one body. The undoped stacks' and crystalline oxides' values were calculated beforehand in the DFT code, with the same PAW files. A threshold shift is the vacuum step of a blank, which is the same stack with a layer of HfO₂, less this stack's.", "check_against_measurements": "This method missed its check: for six elements, differences between mean shifts were 0.32 V off, where 0.25 was allowed and predicting no change gives 0.44. That supports a large change's direction, and not its size. The other quantities are unchecked. No measured shift was compared for Li.", "limits": "There is no silicon channel, gate metal or fixed charge, and the layer was put at the interface by hand. The potentials have no explicit long-range electrostatics. PET-MAD's energies favour large dipoles more than r²SCAN's do, so it probably exaggerates differences between layers. The slab's free faces can set its gap. The melt's height is fixed by an assumed volume for each oxide, which the added thickness mostly repeats.", "note": "This is one small glass. Its step scatters from glass to glass by 0.6 to 1.2 V, depending on the layer, so only the mean of many is a prediction. A state's shares are as the DFT code divides it among the atoms, and another division would give other shares.", "zero_of_the_shifts": "The blank only adds HfO₂ to HfO₂, which should shift nothing, yet its vacuum step lies 0.26 ± 0.05 V from that of the stack with no layer, for an unknown cause. So the zero of these shifts is unsure by about that much, and those from the blank were mostly more negative than the measured ones.", "threshold_shift_of_all_cells_V": {"mean": -0.584, "standard_error": 0.069, "cells": 128, "mean_from_the_stack_with_no_layer": -0.319}, "r2SCAN": {"vacuum_step_hafnia_less_silica_eV": -1.077, "slab_gap_eV": 2.94, "highest_filled_state_shares": {"Si": 0.05, "O": 0.94, "Hf": 0.0, "Li": 0.01, "Ta": 0.0}, "lowest_empty_state_shares": {"Si": 0.0, "O": 0.37, "Hf": 0.48, "Li": 0.0, "Ta": 0.15}, "threshold_shift_V": -1.065, "largest_force_left_eV_per_angstrom": 0.108, "dopants": {"Li": {"effective_coordination_number": 2.73, "oxygen_bond_angstrom": 1.931, "share_of_its_oxygens_on_Si": 0.67, "share_of_its_oxygens_on_Hf": 0.33}, "Ta": {"effective_coordination_number": 4.25, "oxygen_bond_angstrom": 1.887, "share_of_its_oxygens_on_Si": 0.11, "share_of_its_oxygens_on_Hf": 0.72}}, "Si_O_Si_bridges": 43, "oxygens_on_one_Si": 10, "O_O_bonds": 0}, "structure_from_the_learned_potentials": {"cell_angstrom": [10.5, 10.5, 29.0], "elements": "Si Si O O O Si O Si Si O O Si O O Si O O O O O O Si O O Si Si Si Si O O O Si O O O O Si O Si O O O O O Si O O O Si O O Si O Si O O Si O O O Si O Si O O O O O Si O Si O Hf O Hf O O O O O O O O O Hf Hf Hf Hf O O O O O O O Hf Hf Hf O O O O O Hf Hf O O O O Hf O Hf O O O Hf O Hf Hf O Hf O O Hf O O O O Hf Hf Hf O Hf O O O O O Hf O Hf O O O Li Li Ta O O Ta Ta O Li O O O O O O Li O O O Ta", "tags": "11010011101110000100101101000010011000100000001101111100010111110011101111111111112121212122211211222122222122221212212212121221212111212111122211111111111111111111", "positions_angstrom": [[9.409, 6.129, 11.702], [5.742, 7.539, 9.672], [6.332, 1.3, 5.357], [2.418, 6.71, 12.773], [5.314, 8.679, 8.565], [4.929, 1.329, 6.211], [5.936, 4.774, 10.761], [7.345, 4.097, 10.626], [1.294, 9.739, 11.426], [9.841, 3.925, 7.084], [7.207, 2.607, 11.378], [2.732, 6.626, 14.378], [0.448, 9.466, 12.837], [1.359, 10.039, 5.604], [8.41, 9.022, 7.552], [3.289, 8.158, 5.784], [5.456, 6.79, 6.581], [8.385, 4.904, 11.634], [3.045, 9.826, 7.797], [9.927, 9.384, 7.122], [2.573, 5.21, 10.416], [8.284, 3.799, 7.546], [2.622, 2.11, 10.628], [2.052, 4.13, 12.829], [10.483, 0.13, 6.249], [9.483, 8.792, 12.99], [7.74, 1.018, 6.132], [6.879, 6.454, 7.275], [4.402, 2.863, 6.291], [0.426, 1.409, 7.119], [0.66, 0.462, 10.483], [3.821, 6.833, 6.563], [3.861, 0.31, 5.521], [4.843, 1.469, 12.042], [9.444, 7.173, 12.975], [8.003, 7.577, 6.946], [0.567, 2.962, 7.511], [3.082, 6.84, 8.042], [0.983, 2.059, 10.45], [7.867, 2.301, 7.118], [8.279, 9.181, 9.144], [9.19, 0.723, 5.378], [6.716, 6.516, 8.894], [3.444, 5.372, 5.937], [4.472, 10.071, 8.57], [1.948, 3.514, 6.936], [10.149, 4.503, 13.774], [4.198, 0.016, 10.052], [2.856, 9.693, 6.167], [9.019, 7.12, 10.459], [0.225, 2.614, 11.786], [3.555, 5.773, 9.304], [6.572, 8.18, 10.877], [0.605, 3.338, 13.174], [8.104, 3.951, 9.138], [0.556, 2.949, 9.129], [3.469, 4.04, 6.886], [1.436, 6.239, 15.3], [7.447, 10.14, 6.914], [3.812, 1.736, 14.973], [6.146, 2.285, 12.556], [2.692, 10.406, 12.114], [1.899, 5.47, 11.859], [4.406, 6.837, 10.169], [3.98, 4.497, 8.392], [5.157, 0.792, 7.745], [1.528, 8.482, 10.534], [8.631, 9.418, 11.745], [3.595, 0.949, 11.222], [7.414, 4.981, 6.85], [8.147, 8.46, 10.557], [7.042, 5.923, 14.122], [2.527, 3.729, 18.202], [1.038, 10.054, 18.837], [7.467, 1.227, 19.54], [3.994, 5.64, 14.502], [3.947, 10.029, 17.238], [7.637, 2.523, 17.93], [5.862, 7.558, 19.708], [6.897, 1.309, 13.653], [0.41, 3.924, 17.617], [2.15, 2.755, 19.958], [2.41, 9.575, 23.634], [0.61, 7.856, 17.674], [2.407, 2.891, 22.108], [9.05, 4.031, 18.318], [5.907, 8.14, 22.114], [0.692, 6.862, 19.528], [4.158, 6.736, 21.628], [7.218, 5.157, 18.464], [9.409, 9.571, 23.639], [7.657, 9.258, 21.821], [2.407, 1.515, 23.581], [4.365, 4.788, 18.802], [1.831, 10.293, 15.885], [4.16, 0.226, 23.206], [2.41, 8.585, 16.773], [7.815, 6.885, 19.465], [2.408, 6.765, 23.584], [0.658, 9.258, 21.818], [0.661, 6.737, 21.627], [5.626, 9.198, 13.572], [0.658, 4.008, 21.816], [5.908, 2.892, 22.109], [7.659, 0.224, 23.207], [2.405, 4.323, 23.635], [7.656, 6.738, 21.628], [2.551, 3.981, 16.136], [4.157, 1.487, 21.625], [7.658, 5.475, 23.207], [0.66, 1.486, 21.623], [9.408, 2.891, 22.108], [2.411, 7.872, 20.038], [5.909, 4.32, 23.638], [1.708, 1.794, 17.678], [4.157, 5.475, 23.209], [7.659, 1.487, 21.624], [5.837, 8.891, 17.688], [0.659, 5.474, 23.206], [9.408, 6.762, 23.581], [0.668, 1.384, 19.501], [4.158, 4.009, 21.82], [2.082, 5.574, 18.974], [9.408, 8.141, 22.112], [8.002, 8.403, 18.114], [4.161, 9.261, 21.817], [9.408, 1.511, 23.577], [9.512, 8.05, 20.017], [2.409, 8.141, 22.111], [5.818, 3.549, 18.229], [0.659, 0.226, 23.204], [8.968, 5.005, 16.335], [3.942, 6.638, 19.482], [6.422, 7.182, 16.586], [5.907, 9.569, 23.643], [6.446, 10.063, 16.181], [9.409, 4.321, 23.636], [6.074, 2.714, 20.002], [4.301, 3.75, 14.962], [4.22, 2.454, 17.586], [0.518, 4.485, 15.612], [5.909, 1.509, 23.576], [7.659, 4.009, 21.818], [5.905, 6.76, 23.584], [3.749, 9.278, 13.452], [1.918, 8.323, 8.834], [6.914, 10.078, 14.396], [9.518, 2.744, 19.869], [5.886, 4.209, 16.172], [7.162, 5.664, 15.842], [9.786, 9.396, 18.136], [9.681, 10.374, 16.671], [5.982, 5.336, 12.575], [0.786, 2.523, 14.584], [3.979, 7.669, 17.769], [3.093, 8.11, 14.951], [0.381, 5.601, 11.408], [8.683, 9.321, 14.292], [5.53, 3.535, 13.387], [0.228, 0.699, 15.255], [9.252, 0.282, 19.408], [9.524, 5.625, 19.432], [6.264, 10.33, 19.012], [3.093, 1.075, 16.553]]}, "structure_after_r2SCAN": {"cell_angstrom": [10.5, 10.5, 29.0], "elements": "Si Si O O O Si O Si Si O O Si O O Si O O O O O O Si O O Si Si Si Si O O O Si O O O O Si O Si O O O O O Si O O O Si O O Si O Si O O Si O O O Si O Si O O O O O Si O Si O Hf O Hf O O O O O O O O O Hf Hf Hf Hf O O O O O O O Hf Hf Hf O O O O O Hf Hf O O O O Hf O Hf O O O Hf O Hf Hf O Hf O O Hf O O O O Hf Hf Hf O Hf O O O O O Hf O Hf O O O Li Li Ta O O Ta Ta O Li O O O O O O Li O O O Ta", "tags": "11010011101110000100101101000010011000100000001101111100010111110011101111111111112121212122211211222122222122221212212212121221212111212111122211111111111111111111", "positions_angstrom": [[9.425, 6.151, 11.715], [5.748, 7.543, 9.674], [6.332, 1.3, 5.357], [2.454, 6.831, 12.746], [5.314, 8.679, 8.565], [4.929, 1.329, 6.211], [5.981, 4.851, 10.776], [7.367, 4.135, 10.616], [1.31, 9.788, 11.433], [9.841, 3.925, 7.084], [7.199, 2.63, 11.307], [2.766, 6.759, 14.357], [0.458, 9.52, 12.841], [1.359, 10.039, 5.604], [8.41, 9.022, 7.552], [3.289, 8.158, 5.784], [5.456, 6.79, 6.581], [8.427, 4.905, 11.636], [3.045, 9.826, 7.797], [9.927, 9.384, 7.122], [2.562, 5.256, 10.402], [8.284, 3.799, 7.546], [2.648, 2.14, 10.585], [2.103, 4.248, 12.818], [10.483, 0.13, 6.249], [9.5, 8.824, 12.99], [7.74, 1.018, 6.132], [6.879, 6.454, 7.275], [4.402, 2.863, 6.291], [0.426, 1.409, 7.119], [0.657, 0.498, 10.494], [3.821, 6.833, 6.563], [3.861, 0.31, 5.521], [4.841, 1.552, 12.048], [9.488, 7.206, 12.976], [8.003, 7.577, 6.946], [0.567, 2.962, 7.511], [3.082, 6.84, 8.042], [1.008, 2.086, 10.447], [7.867, 2.301, 7.118], [8.279, 9.181, 9.144], [9.19, 0.723, 5.378], [6.716, 6.516, 8.894], [3.444, 5.372, 5.937], [4.472, 10.071, 8.57], [1.948, 3.514, 6.936], [10.176, 4.504, 13.784], [4.217, 0.036, 10.056], [2.856, 9.693, 6.167], [9.006, 7.133, 10.477], [0.293, 2.664, 11.79], [3.562, 5.784, 9.294], [6.57, 8.192, 10.884], [0.688, 3.41, 13.157], [8.104, 3.951, 9.138], [0.556, 2.949, 9.129], [3.469, 4.04, 6.886], [1.474, 6.246, 15.188], [7.447, 10.14, 6.914], [4.08, 1.95, 14.986], [6.172, 2.355, 12.521], [2.699, 10.478, 12.119], [1.925, 5.579, 11.85], [4.412, 6.842, 10.164], [3.98, 4.497, 8.392], [5.157, 0.792, 7.745], [1.55, 8.531, 10.546], [8.638, 9.436, 11.746], [3.618, 0.994, 11.208], [7.414, 4.981, 6.85], [8.142, 8.476, 10.563], [7.168, 6.059, 14.107], [2.731, 3.975, 18.217], [1.277, 10.265, 18.755], [7.719, 1.49, 19.527], [4.076, 5.828, 14.474], [4.161, 10.317, 17.285], [7.845, 2.772, 17.92], [6.093, 7.803, 19.709], [6.975, 1.388, 13.586], [0.614, 4.176, 17.642], [2.374, 2.994, 19.952], [2.651, 9.81, 23.621], [0.825, 8.069, 17.65], [2.649, 3.126, 22.096], [9.254, 4.282, 18.322], [6.148, 8.375, 22.101], [0.914, 7.103, 19.52], [4.399, 6.972, 21.615], [7.422, 5.422, 18.456], [9.65, 9.806, 23.626], [7.899, 9.494, 21.809], [2.648, 1.75, 23.568], [4.581, 5.038, 18.816], [2.085, 10.551, 15.867], [4.401, 0.461, 23.193], [2.611, 8.891, 16.854], [8.041, 7.129, 19.461], [2.65, 7.0, 23.571], [0.899, 9.493, 21.806], [0.902, 6.972, 21.614], [5.607, 9.316, 13.7], [0.899, 4.243, 21.803], [6.149, 3.127, 22.096], [7.9, 0.459, 23.194], [2.647, 4.558, 23.622], [7.898, 6.974, 21.615], [2.731, 4.074, 16.126], [4.398, 1.722, 21.612], [7.9, 5.71, 23.194], [0.902, 1.722, 21.61], [9.65, 3.126, 22.095], [2.632, 8.121, 20.023], [6.151, 4.555, 23.625], [1.897, 2.037, 17.696], [4.399, 5.71, 23.197], [7.901, 1.722, 21.611], [6.052, 9.146, 17.687], [0.9, 5.709, 23.194], [9.65, 6.997, 23.569], [0.901, 1.59, 19.481], [4.4, 4.244, 21.808], [2.309, 5.839, 18.947], [9.65, 8.376, 22.1], [8.229, 8.618, 18.088], [4.403, 9.496, 21.804], [9.65, 1.746, 23.564], [9.745, 8.306, 20.002], [2.651, 8.376, 22.099], [6.021, 3.793, 18.235], [0.9, 0.461, 23.192], [9.122, 5.155, 16.327], [4.168, 6.895, 19.467], [6.638, 7.452, 16.535], [6.149, 9.804, 23.63], [6.632, 10.331, 16.197], [9.65, 4.556, 23.623], [6.311, 2.958, 20.001], [4.49, 3.973, 14.956], [4.436, 2.692, 17.626], [0.645, 4.526, 15.587], [6.151, 1.744, 23.563], [7.9, 4.244, 21.806], [6.147, 6.995, 23.571], [3.739, 9.461, 13.56], [1.916, 8.326, 8.849], [6.975, 10.192, 14.39], [9.735, 2.96, 19.863], [6.05, 4.462, 16.18], [7.341, 5.89, 15.833], [9.991, 9.604, 18.057], [9.892, 10.513, 16.55], [6.095, 5.446, 12.564], [0.964, 2.598, 14.556], [4.215, 7.929, 17.762], [3.055, 8.229, 15.011], [0.404, 5.665, 11.405], [8.695, 9.327, 14.295], [5.647, 3.644, 13.359], [0.467, 0.796, 15.152], [9.492, 0.525, 19.291], [9.741, 5.872, 19.435], [6.546, 10.564, 19.02], [3.315, 1.353, 16.558]]}, "run_times": ["melt and quench of 2 cells with the learned potential PET-MAD, 64 runs (164 atoms): 1,994 to 6,087 s each on 4 vCPUs (AMD EPYC, Intel Xeon).", "r²SCAN relaxation, 128 runs (164 atoms): 133 to 857 s each on 16 vCPUs (AMD EPYC, Intel Xeon).", "HSE06 single point, 4 runs (164 atoms): 592 to 781 s each on 16 vCPUs (AMD EPYC, Intel Xeon)."]}